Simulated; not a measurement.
{"formula": "LuNi", "space_group": "Pnma", "property": "relaxed structure and ground state", "method": {"name": "vdW-DF3-opt2", "program": "VASP 6.6.1", "in_general": "The crystal is relaxed with density functional theory in VASP, a plane-wave PAW code, using vdW-DF3-opt2, a nonlocal van der Waals functional, with spin. DFT starts from a learned potential's guess (PET-MAD or PET-OMat) where that lies near the starting structure, and from the starting structure too where the guess goes far. A few collinear magnetic orders are tried wherever a moment survives, and the relaxation keeps the starting symmetry unless such an order lowers it. All this is at 0 K, for perfectly ordered crystals, without zero-point energy, spin–orbit coupling or a Hubbard U. VASP gives the energies, forces and stresses, and our own optimiser moves the atoms and the cell, with the stress corrected for the finite cutoff."}, "structure": {"cell": {"a": 6.819, "b": 4.052, "c": 5.281}, "sites": [["Lu", "4c", 0.1794, 0.25, 0.1327], ["Ni", "4c", 0.0375, 0.25, 0.6303]], "relaxed_in": "vdW-DF3-opt2", "starting_structure": "a calculated one from the Materials Project", "before_relaxation": {"space_group": "Pnma", "cell": {"a": 6.887, "b": 4.015, "c": 5.297}, "sites": [["Lu", "4c", 0.1798, 0.25, 0.1321], ["Ni", "4c", 0.0355, 0.25, 0.626]]}}, "values": {"volume_Å3_per_atom": 18.24, "density_g_per_cm3": 10.63, "formation_energy_eV_per_atom": -0.523, "band_gap_eV": 0.0, "magnetic_order": "none"}, "notes_on_the_results": {"notes": ["Relaxed LuNi: space group Pnma, 8 atoms in the primitive cell, 18.24 Å³ per atom, 10.63 g/cm³", "Neighbours: Lu has 7 Ni (5 at 2.80, 1 at 2.81 and 1 at 2.82 Å) and 8 Lu (6 at 3.47 and 2 at 3.63 Å). Ni has 2 Ni at 2.50 Å (108° apart) and 7 Lu (5 at 2.80, 1 at 2.81 and 1 at 2.82 Å).", "Formation energy: −0.523 eV per atom, from hcp Lu (space group P6_3/mmc) and ferromagnetic fcc Ni (space group Fm-3m).", "Magnetism: no moments. No lower state came from starting with parallel spins.", "Band gap (vdW-DF3-opt2): none, so it is a metal. The density of states at the Fermi level, averaged over about 0.1 eV, is 0.66 per eV per atom."]}, "run_times": {"this_calculation": ["VASP, vdW-DF3-opt2 single point, 5 runs (8 atoms): from 86 s (36 k-points, spin-polarised, light settings) to 4.1 min (160 k-points, spin-polarised, light settings) on 16 vCPUs (AMD EPYC), summing to 15 min.", "The learned potential PET-OMat, finite-difference Hessian to precondition DFT's relaxation, 2 runs (8 atoms): 7 to 8 s each on 4 vCPUs (Intel Xeon).", "VASP, vdW-DF3-opt2 relaxation, 2 runs (8 atoms): 6.8 min (120 k-points, 4 steps) and 22 min (320 k-points, 3 steps) on 16 vCPUs (AMD EPYC).", "VASP, vdW-DF3-opt2 single point with band energies (8 atoms, 320 k-points, bands at 170 k-points): 8.9 min on 16 vCPUs (AMD EPYC).", "Together these used 14 vCPU-hours."]}}